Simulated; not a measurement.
{"material": "amorphous Al₇₇Si₁₂B₁₁ oxynitride with 33% N", "family": "silicate glasses and oxynitrides", "design": {"base": "Al", "second": "Si", "second_percent": 12, "third": "B", "third_percent": 11, "fourth": null, "fourth_percent": 0, "nitrogen": 33}, "nominal_atomic_percent": {"Al": 32.92, "B": 4.7, "N": 18.89, "O": 38.36, "Si": 5.13}, "method": "One cell of this glass, which learned potentials quenched from the melt and DFT then relaxed. One cell's values scatter about the glass's. Springs kept the hot anions from pairing. So fast a quench leaves more disorder than a real glass has, and the composition may really crystallise or unmix. VASP then calculated the cells in r²SCAN+rVV10 at one k-point, without spin. A cell counts as relaxed if no force is over 0.15 eV/Å. A learned potential proposes how the ions follow a strain or a field, and directions in which it slides are pinned. That can leave one cell's modulus a fifth too high. The moduli are Voigt's averages, an upper bound. Neighbours are counted within 1.32 times the cation's usual distance to its three nearest anions, and their means are over the cations. The mean bond length averages each kind of bond's median. The formation energy is from the elements' crystals and molecules, whose runs had their own cutoff and k-meshes, with no correction. The electrons' responses are plain r²SCAN's. The spectrum is of independent electrons on a finer mesh, with the empty bands raised by HSE06's shift. Tauc's line is fitted where α is 30,000 to 200,000 per cm, and no gap is given where it ends well below the cells' lowest transitions. The index is at 633 nm, from ε∞ in a finite field, with that spectrum's dispersion.", "check_against_measurements": {"summary": "Against measurements on dense films and bulk glasses of oxides and oxynitrides, this method's mean error, and its root-mean-square error in a change, were: density 1% low and 5% (45 cases); Young's modulus 18% low and 21% (29 cases); index 1% high and 3% (34 cases); dielectric constant κ 3% low and 37% (76 cases); Tauc gap 13% low and 23% (31 cases, and 1 with no value). Over amorphous materials of all sorts, they were 1% high and 2% for 50 bond lengths, and 1% high and 13% for 53 coordination numbers. No formation energy or thermal conductivity was compared.", "properties": {"density": {"bar": "met", "least_change_taken_as_resolved": "12%"}, "Young's modulus": {"bar": "missed, with an error in a change of 21% (23% among films), against a bar of 11% and 64% for predicting no change", "least_change_taken_as_resolved": "26%"}, "refractive index": {"bar": "missed, with an error in a change of 4.1% among films, against a bar of 3.5% and 19% for predicting no change", "least_change_taken_as_resolved": "7%"}, "dielectric constant κ": {"bar": "missed, with an error in a change of 37% (45% among films), against a bar of 15% and 90% for predicting no change", "least_change_taken_as_resolved": "57%"}, "Tauc gap": {"bar": "missed, with an error in a change of 23%, against a bar of 9% and 39% for predicting no change", "least_change_taken_as_resolved": "26%"}, "mean bond length": {"bar": "missed, with an error in a change of 2.7% among films, against a bar of 2% and 22% for predicting no change", "least_change_taken_as_resolved": "4%"}, "mean coordination number": {"bar": "missed, with an error in a change of 13% (15% among films), against a bar of 10% and 69% for predicting no change", "least_change_taken_as_resolved": "17%"}}}, "atoms_in_the_cell": {"Al": 32, "B": 4, "N": 18, "O": 37, "Si": 5}, "density_g_per_cm3": 2.999, "youngs_modulus_gpa": 161.285, "mean_coordination": 4.073, "mean_bond_length_angstrom": 1.784, "formation_energy_ev_per_atom": -2.46, "static_dielectric_constant": 8.494, "refractive_index": 1.79, "tauc_gap_ev": 4.907, "bulk_modulus_gpa": 120.826, "shear_modulus_gpa": 63.124, "electronic_dielectric_constant": 3.138, "hse06_gap_between_levels_at_gamma_ev": 4.241, "failures": [], "structure_from_the_learned_potential": {"cubic_cell_side_angstrom": 10.162, "positions_angstrom": {"Al": [[0.755, 2.584, 4.874], [3.803, 2.565, 0.198], [7.77, 3.2, 5.663], [9.001, 3.198, 2.445], [7.388, 0.773, 7.864], [9.226, 0.531, 3.159], [1.232, 5.127, 3.144], [1.527, 2.638, 2.314], [6.502, 1.911, 3.04], [5.968, 4.764, 9.822], [4.318, 7.817, 1.088], [8.99, 7.42, 2.97], [9.723, 1.332, 0.032], [4.67, 0.354, 7.008], [4.085, 6.188, 4.053], [1.604, 8.263, 3.866], [7.489, 5.824, 4.579], [5.143, 3.358, 7.305], [1.822, 9.78, 8.58], [4.759, 10.131, 9.491], [6.523, 9.024, 3.018], [9.866, 4.856, 6.713], [7.433, 8.412, 6.042], [4.389, 9.022, 4.508], [3.52, 0.106, 1.876], [0.743, 9.172, 1.305], [10.043, 0.001, 6.18], [9.793, 4.339, 9.578], [2.627, 4.369, 5.929], [2.005, 7.377, 6.378], [1.486, 2.478, 7.983], [3.784, 6.119, 8.304]], "B": [[8.176, 5.268, 1.564], [7.657, 3.566, 7.923], [9.867, 7.466, 5.495], [6.84, 7.206, 0.908]], "N": [[3.959, 3.17, 5.929], [7.447, 7.886, 1.959], [1.025, 3.519, 6.472], [0.261, 3.653, 3.535], [5.81, 7.525, 10.086], [3.141, 7.679, 4.788], [4.741, 9.091, 2.625], [3.949, 0.365, 5.379], [5.253, 1.414, 0.28], [9.15, 4.454, 1.068], [3.036, 6.422, 9.991], [9.967, 1.631, 1.88], [0.64, 8.607, 5.491], [2.027, 4.358, 1.647], [6.913, 3.368, 9.2], [8.046, 0.939, 9.623], [8.547, 7.431, 4.882], [5.957, 9.622, 8.143]], "O": [[2.793, 1.677, 1.402], [8.779, 4.5, 8.095], [0.337, 6.433, 6.186], [0.624, 6.829, 3.226], [8.358, 9.83, 6.681], [4.549, 4.222, 0.689], [8.211, 5.647, 2.911], [3.974, 6.354, 2.189], [9.9, 1.087, 4.779], [7.232, 2.609, 1.604], [0.653, 5.616, 8.922], [6.717, 4.031, 6.81], [9.73, 9.073, 2.665], [7.121, 7.35, 7.424], [7.108, 5.769, 0.757], [5.777, 1.687, 7.294], [2.651, 5.109, 4.306], [8.266, 2.321, 7.148], [3.539, 9.258, 0.337], [1.667, 8.006, 8.202], [2.296, 2.089, 4.043], [6.163, 8.761, 4.844], [0.813, 0.013, 10.003], [3.014, 2.818, 8.806], [4.486, 7.575, 7.738], [5.757, 5.874, 4.45], [0.32, 2.715, 9.322], [3.431, 0.219, 8.277], [8.625, 4.733, 5.447], [7.672, 2.818, 3.985], [0.972, 0.725, 7.418], [7.433, 0.377, 3.175], [2.042, 9.372, 2.515], [0.649, 7.623, 0.529], [4.854, 2.032, 3.469], [4.932, 4.854, 8.375], [2.726, 5.813, 6.954]], "Si": [[3.284, 5.25, 1.094], [6.879, 2.005, 0.075], [1.433, 6.887, 9.515], [3.828, 1.937, 4.757], [5.94, 7.942, 8.367]]}}, "structure_relaxed_by_dft": {"cubic_cell_side_angstrom": 10.155, "positions_angstrom": {"Al": [[0.745, 2.587, 4.865], [3.791, 2.538, 0.194], [7.775, 3.198, 5.658], [8.974, 3.225, 2.443], [7.392, 0.766, 7.838], [9.224, 0.543, 3.158], [1.231, 5.126, 3.141], [1.509, 2.636, 2.306], [6.499, 1.919, 3.04], [5.971, 4.711, 9.834], [4.304, 7.82, 1.105], [8.988, 7.413, 2.968], [9.708, 1.32, 0.034], [4.67, 0.377, 6.997], [4.078, 6.178, 4.054], [1.602, 8.262, 3.872], [7.484, 5.814, 4.583], [5.155, 3.369, 7.271], [1.83, 9.771, 8.594], [4.763, 10.064, 9.481], [6.526, 9.03, 3.013], [9.86, 4.857, 6.714], [7.423, 8.407, 6.036], [4.385, 9.01, 4.504], [3.514, 0.107, 1.876], [0.749, 9.159, 1.315], [10.042, 0.003, 6.178], [9.786, 4.337, 9.572], [2.621, 4.366, 5.924], [2.002, 7.374, 6.379], [1.467, 2.47, 7.978], [3.802, 6.098, 8.287]], "B": [[8.14, 5.286, 1.545], [7.657, 3.561, 7.924], [9.857, 7.462, 5.498], [6.835, 7.252, 0.895]], "N": [[3.955, 3.172, 5.919], [7.463, 7.906, 1.947], [1.021, 3.515, 6.465], [0.254, 3.658, 3.527], [5.81, 7.634, 10.089], [3.139, 7.671, 4.792], [4.74, 9.081, 2.617], [3.939, 0.366, 5.369], [5.245, 1.377, 0.269], [9.112, 4.473, 1.053], [3.053, 6.404, 9.977], [9.954, 1.645, 1.875], [0.644, 8.598, 5.496], [2.017, 4.355, 1.643], [6.924, 3.339, 9.196], [8.034, 0.902, 9.612], [8.541, 7.427, 4.876], [5.96, 9.62, 8.092]], "O": [[2.786, 1.673, 1.409], [8.775, 4.502, 8.091], [0.335, 6.432, 6.207], [0.623, 6.823, 3.231], [8.356, 9.822, 6.662], [4.545, 4.192, 0.7], [8.174, 5.641, 2.906], [3.964, 6.347, 2.189], [9.892, 1.09, 4.779], [7.216, 2.6, 1.591], [0.665, 5.603, 8.92], [6.724, 4.038, 6.8], [9.731, 9.072, 2.678], [7.143, 7.339, 7.424], [7.059, 5.793, 0.737], [5.787, 1.705, 7.27], [2.645, 5.102, 4.303], [8.271, 2.313, 7.135], [3.498, 9.242, 0.339], [1.682, 7.997, 8.209], [2.284, 2.094, 4.039], [6.162, 8.75, 4.83], [0.807, 0.007, 10.006], [2.984, 2.811, 8.812], [4.5, 7.557, 7.739], [5.747, 5.854, 4.455], [0.297, 2.706, 9.313], [3.438, 0.2, 8.266], [8.63, 4.731, 5.443], [7.662, 2.847, 3.973], [0.97, 0.719, 7.426], [7.43, 0.389, 3.186], [2.044, 9.372, 2.529], [0.671, 7.609, 0.542], [4.847, 2.028, 3.458], [4.943, 4.828, 8.381], [2.732, 5.804, 6.948]], "Si": [[3.28, 5.234, 1.093], [6.87, 1.967, 0.073], [1.447, 6.875, 9.511], [3.819, 1.94, 4.75], [5.955, 7.946, 8.348]]}}, "run_times": ["melt and quench on the learned potential PET-MAD-S 1.6 (with VASP's single points, to correct its pressure), 6 runs (96 to 103 atoms): 3,891 to 6,661 s each on 4 vCPUs (AMD EPYC, Intel Xeon).", "r²SCAN+rVV10 relaxation in VASP, 6 runs (96 to 103 atoms): 209 to 370 s each on 16 vCPUs (AMD EPYC, Intel Xeon).", "r²SCAN response to a field in VASP, 4 runs (96 to 103 atoms): 714 to 1,274 s each on 16 vCPUs (AMD EPYC).", "r²SCAN+rVV10 force constants in VASP, 4 runs (96 to 103 atoms): 377 to 816 s each on 16 vCPUs (AMD EPYC).", "r²SCAN+rVV10 elastic constants in VASP, 6 runs (96 to 103 atoms): 508 to 796 s each on 16 vCPUs (AMD EPYC).", "HSE06 levels in VASP, 4 runs (96 to 103 atoms): 74 to 107 s each on 16 vCPUs (AMD EPYC).", "r²SCAN optical spectrum in VASP, 4 runs (96 to 103 atoms): 290 to 489 s each on 16 vCPUs (AMD EPYC)."]}